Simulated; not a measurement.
{"material": "amorphous La₂O₃", "defect": "interstitial B", "method": "These results are calculated by density functional theory, in the hybrid HSE06 unless a key names another functional. The film is modelled by 6 periodic cells, with no surface, which were chosen from 9 for a low energy and a wide gap. First the learned potential PET-MAD-S 1.6 quenched them from the melt at about 400 K/ps, with springs to keep hot anions from pairing. r²SCAN then aged each by keeping whichever of over 100 local disturbances lowered it, and r²SCAN+rVV10 relaxed it to zero stress. Plain r²SCAN then relaxed its atoms once more. Each site is a random hollow of a cell. The film only relaxes about the defect, and isn't melted or annealed with it, so an impurity that was there during growth may be bonded otherwise. The search can move the defect by a bond or more, and to another place at each charge. Our plane-wave PAW DFT code relaxed each charge at fixed volume and spin, first in r²SCAN (500 eV) from distorted starts and from the neighbouring charges' structures, and then in HSE06 (450 eV) from the best of those, at Γ. Spin–orbit coupling and zero-point motion are left out. Charged cells have Kumagai and Oba's correction, and vertical levels that of Gake et al., both in our own code, with the film's dielectric constants from perturbation theory in r²SCAN, at Γ in one to three of its cells.", "known_error": "In our tests, mostly on vacancies, H and main-group guests in oxides and nitrides, a site's thermodynamic level in HSE06 moved by 0.05 eV in VASP at the same structures (root mean square), by 0.2 in a cell four times as large, and by 0.2 with 60% more starts, which moved a mean of six sites by 0.1. Most hardly moved, and a few by 1 eV or more. Those starts moved HSE06's vertical levels by 0.4 eV, and formation energies in both HSE06 and r²SCAN by 0.2, apart from two sites in Si₃N₄. Where we compared them, HSE06's gaps of such cells lay from about 1.5 eV under measured ones (SiO₂ and AlN) to about 1 over (Nb₂O₅), so whether a level near an edge is in a real film's gap isn't settled.", "check_against_measurements": "In HSE06, eleven vertical levels in amorphous oxides were 0.9 eV from measured absorption, photoemission and detrapping energies (root mean square), which misses our bar of 0.6, though an absorption also has the attraction that these leave out. The error in a change was 1.2 eV, against 2.1 for predicting none. HSE06's thermodynamic levels in two silicate glasses failed against redox potentials in melts: under 80% of pairs were in order, and changes were worse than predicting none. A melt compensates each charge and these cells don't, and the errors follow the defect's charge, by about 1 eV for each unit.", "definitions": "A level is the Fermi level at which two relaxed charges are equal in energy, whatever barrier lies between them. A vertical level keeps the atoms of its first charge, and has no attraction between electron and hole. Each method's edges are its own highest filled and lowest empty levels of the same cell with nothing added. They can be tail states, and they and the film's own traps can lie on the miscoordinated atoms that a fast quench leaves. U is the level at which a charge gains an electron less that at which it loses one. It is given only at sites where every carrier is on or beside the defect, and the spin on the B changes in both steps with no bond between anions made or broken, so its mean needn't be the difference of the mean levels. A carrier counts as spread if under about half of it lies in a sphere of 15 atoms' volume. So small a cell can't hold a shallow, hydrogen-like state. A state with no unpaired electron is spin-restricted. Each method has its own state of each charge, which is the lowest that it found, except that one with a spread carrier has to be 0.7 eV lower to count, and one with a carrier trapped elsewhere 0.5 eV. Charges that weren't tried can be lower, as the film itself can trap further carriers. A bond is any contact within 0.45 Å of the covalent radii's sum that no third atom bridges at over 80°. Formation energies have the Fermi level at the method's own valence edge, and exchange atoms with α-rhombohedral B. They leave out what the glass itself gained, where undoing the defect shows a gain. If the B held all the change, its formal valence would be the charge. An atom's spin or share is that in its Voronoi cell.", "charges_tried": ["+3", "+2", "+1"], "site": "5 of 6", "place_angstrom": [8.56, 1.74, 0.27], "the_host_cells_atoms_by_number_of_bonds_in_r2scan": {"La": {"5": 8, "6": 17, "7": 15, "8": 2}, "O": {"3": 3, "4": 47, "5": 12, "6": 1}}, "structure_before_relaxing_made_from_the_r2scan_host": {"lattice_angstrom": [[12.421, 0.421, 0.186], [0.425, 12.312, 0.241], [0.185, 0.238, 12.143]], "positions_angstrom": {"La1": [4.16, 7.69, 5.84], "La2": [9.65, 11.9, 9.86], "La3": [10.95, 7.91, 4.19], "La4": [7.41, 8.99, 4.88], "La5": [1.46, 9.87, 4.12], "La6": [0.98, 8.54, 7.6], "La7": [1.62, 6.64, 2.17], "La8": [3.49, 9.17, 10.96], "La9": [10.35, 8.55, 9.67], "La10": [2.48, 11.75, 0.96], "La11": [3.89, 10.97, 7.68], "La12": [0.43, 1.17, 6.45], "La13": [2.88, 1.97, 9.9], "La14": [11.09, 0.85, 3.43], "La15": [5.96, 11.67, 10.76], "La16": [8.38, 11.49, 2.75], "La17": [4.83, 6.02, 12.04], "La18": [8.47, 5.75, 6.68], "La19": [6.52, 2.39, 9.13], "La20": [6.88, 8.6, 8.55], "La21": [10.77, 6.17, 0.32], "La22": [4.8, 8.68, 2.32], "La23": [4.47, 5.54, 8.35], "La24": [11.04, 4.44, 4.1], "La25": [4.81, 12.5, 3.65], "La26": [1.34, 4.95, 6.2], "La27": [11.62, 10.38, 1.04], "La28": [1.58, 5.58, 10.2], "La29": [1.01, 11.6, 9.94], "La30": [7.2, 2.44, 3.92], "La31": [7.65, 8.65, 12.23], "La32": [7.83, 6.08, 2.73], "La33": [10.48, 10.85, 6.29], "La34": [9.29, 2.31, 6.63], "La35": [1.57, 3.12, 1.08], "La36": [8.09, 5.39, 10.48], "La37": [11.13, 4.41, 8.86], "La38": [4.08, 2.4, 6.28], "La39": [5.24, 2.47, 0.69], "La40": [7.07, 12.0, 6.69], "La41": [11.02, 2.14, 12.18], "La42": [4.62, 4.96, 3.65], "O43": [3.0, 7.71, 3.79], "O44": [6.21, 4.19, 10.94], "O45": [0.93, 1.55, 11.61], "O46": [8.65, 6.51, 12.48], "O47": [6.22, 6.57, 7.38], "O48": [10.91, 5.13, 6.61], "O49": [0.17, 11.58, 5.33], "O50": [8.94, 6.93, 8.77], "O51": [10.26, 6.12, 2.58], "O52": [5.58, 9.43, 6.55], "O53": [8.47, 3.92, 8.38], "O54": [4.4, 3.28, 8.46], "O55": [2.92, 3.92, 11.28], "O56": [3.86, 4.99, 5.91], "O57": [12.84, 6.0, 4.26], "O58": [6.54, 7.21, 10.6], "O59": [2.16, 9.82, 9.03], "O60": [6.74, 2.1, 6.32], "O61": [6.37, 0.97, 2.03], "O62": [1.81, 2.81, 5.64], "O63": [5.86, 7.16, 4.21], "O64": [1.36, 10.24, 11.85], "O65": [5.23, 9.75, 0.22], "O66": [5.13, 9.86, 9.39], "O67": [8.86, 0.67, 4.42], "O68": [4.46, 12.48, 5.9], "O69": [12.52, 8.84, 2.68], "O70": [11.47, 10.37, 8.65], "O71": [3.43, 11.86, 10.85], "O72": [0.65, 5.27, 0.39], "O73": [5.96, 6.87, 1.39], "O74": [3.56, 6.82, 10.21], "O75": [2.58, 9.47, 6.21], "O76": [9.76, 10.01, 4.17], "O77": [1.96, 0.55, 8.1], "O78": [4.83, 2.62, 4.08], "O79": [1.05, 4.01, 8.54], "O80": [11.15, 2.11, 8.19], "O81": [6.52, 4.14, 2.39], "O82": [6.75, 11.35, 4.43], "O83": [8.04, 13.15, 10.68], "O84": [10.39, 4.28, 11.19], "O85": [0.61, 11.32, 2.32], "O86": [4.95, 1.61, 10.93], "O87": [12.11, 9.07, 5.85], "O88": [11.63, 2.87, 2.13], "O89": [8.2, 9.97, 10.22], "O90": [8.64, 4.17, 4.69], "O91": [7.45, 9.22, 2.36], "O92": [10.29, 12.47, 1.75], "O93": [10.29, 8.6, -0.15], "O94": [3.28, 4.7, 1.86], "O95": [2.38, 6.64, 7.57], "O96": [11.16, 2.42, 5.19], "O97": [3.21, 1.4, 1.52], "O98": [11.44, 12.35, 11.29], "O99": [5.79, 12.6, 8.54], "O100": [9.22, 12.53, 7.67], "O101": [3.27, 7.61, 0.82], "O102": [3.46, 10.71, 2.91], "O103": [8.82, 7.14, 4.86], "O104": [11.84, 6.82, 9.96], "O105": [8.43, 9.8, 6.94], "B106": [8.56, 1.74, 0.27]}}, "gap_in_hse06_ev": 4.7, "gap_in_r2scan_ev": 3.69, "levels": [{"charges": "+3/+2", "above_valence_edge_in_hse06_ev": 3.59, "below_conduction_edge_in_hse06_ev": 1.11, "above_valence_edge_in_r2scan_ev": 2.74, "notes_on_hse06": ["Here a carrier lies mainly on the film's atoms beyond the defect's first neighbours at charge +2, in a trap that the film has anyway or that the defect made."]}, {"charges": "+2/+1", "above_valence_edge_in_hse06_ev": 3.99, "below_conduction_edge_in_hse06_ev": 0.71, "above_valence_edge_in_r2scan_ev": 3.12, "notes_on_hse06": ["Here a carrier lies mainly on the film's atoms beyond the defect's first neighbours at charge +2, in a trap that the film has anyway or that the defect made."]}], "vertical_levels": [{"from_charge": "+1", "to_charge": "+2", "above_valence_edge_in_hse06_ev": 1.73, "below_conduction_edge_in_hse06_ev": 2.97}], "states_in_hse06": [{"charge": "+3", "unpaired_electrons": 0, "lowest_of_the_charges_tried_at_fermi_levels": "below 3.59 eV", "formation_energy_in_r2scan_ev": -8.02, "correction_included_in_hse06_ev": 0.71, "bonds_of_the_added_B": "O at 1.35, O at 1.39, O at 1.40 Å", "unpaired_electrons_tried_in_either_method": [0], "starts": {"HSE06": 2, "r²SCAN": 11}, "largest_force_ev_per_angstrom": 0.016, "relaxed_positions_of_atoms_that_moved_over_0.15_angstrom": {"La2": [9.34, 11.69, 9.53], "La6": [0.98, 8.39, 7.65], "La11": [3.77, 10.85, 7.61], "La15": [5.88, 11.66, 10.94], "La16": [8.26, 11.47, 2.64], "La19": [6.49, 2.55, 9.11], "La21": [10.78, 6.19, 0.53], "La27": [11.72, 10.12, 1.15], "La29": [0.82, 11.5, 9.85], "La37": [11.23, 4.58, 8.74], "La41": [11.21, 2.52, 12.09], "O66": [5.13, 10.04, 9.37], "O67": [8.84, 0.75, 3.96], "O68": [4.67, 12.5, 6.14], "O70": [11.4, 10.45, 8.78], "O77": [1.8, 0.41, 8.2], "O79": [1.16, 4.0, 8.63], "O80": [11.2, 2.32, 8.13], "O83": [8.74, 11.89, 12.1], "O84": [10.55, 4.53, 11.13], "O86": [5.12, 1.63, 10.85], "O89": [8.35, 9.69, 10.13], "O92": [10.29, 12.48, 1.39], "O93": [10.63, 8.44, -0.15], "O95": [2.52, 6.67, 7.41], "O98": [10.84, 12.67, 11.22], "O99": [7.17, 12.54, 9.12], "O100": [9.45, 12.53, 7.37], "O104": [12.23, 7.06, 9.34], "B106": [9.35, -0.13, -0.1]}}, {"charge": "+2", "unpaired_electrons": 1, "carriers": "some trapped elsewhere in the film", "lowest_of_the_charges_tried_at_fermi_levels": "above 3.59 eV and below 3.99 eV", "formation_energy_in_r2scan_ev": -5.28, "correction_included_in_hse06_ev": 0.34, "bonds_of_the_added_B": "O at 1.35, O at 1.38, O at 1.40, La at 2.90 Å", "atoms_with_most_spin": [{"atom": "La19", "spin": 0.16, "from_the_added_atom_angstrom": 5.0, "bonds": "O at 2.32, O at 2.37, O at 2.42, O at 2.47, O at 2.48, O at 2.80 Å"}, {"atom": "La41", "spin": 0.13, "from_the_added_atom_angstrom": 2.9, "bonds": "O at 2.30, O at 2.32, O at 2.33, O at 2.59, O at 2.66 Å"}], "other_minima": [{"uncorrected_energy_over_this_in_hse06_ev": 0.22, "unpaired_electrons": 1}], "unpaired_electrons_tried_in_either_method": [1], "starts": {"HSE06": 5, "r²SCAN": 25}, "largest_force_ev_per_angstrom": 0.007, "relaxed_positions_of_atoms_that_moved_over_0.15_angstrom": {"La2": [9.34, 11.76, 9.6], "La6": [1.0, 8.37, 7.65], "La11": [3.77, 10.84, 7.6], "La15": [5.86, 11.68, 10.94], "La19": [6.53, 2.54, 9.09], "La21": [10.78, 6.18, 0.51], "La23": [4.51, 5.48, 8.52], "La27": [11.73, 10.09, 1.15], "La29": [0.8, 11.48, 9.87], "La37": [11.18, 4.59, 8.7], "La38": [4.12, 2.5, 6.15], "La41": [11.11, 2.53, 12.05], "O44": [6.01, 4.45, 10.58], "O48": [10.79, 5.14, 6.48], "O54": [4.4, 3.12, 8.39], "O61": [6.23, 0.88, 2.0], "O66": [5.1, 10.04, 9.38], "O67": [8.85, 0.73, 4.05], "O68": [4.68, 12.5, 6.13], "O70": [11.39, 10.48, 8.79], "O71": [3.5, 11.92, 10.97], "O77": [1.78, 0.38, 8.2], "O80": [11.18, 2.32, 8.1], "O83": [8.9, 11.6, 12.23], "O84": [10.63, 4.59, 11.08], "O86": [5.11, 1.65, 10.85], "O89": [8.36, 9.72, 10.11], "O92": [10.29, 12.54, 1.45], "O93": [10.68, 8.41, -0.18], "O95": [2.57, 6.63, 7.49], "O98": [10.95, 12.51, 11.32], "O99": [7.13, 12.49, 9.1], "O100": [9.45, 12.54, 7.41], "O104": [12.21, 7.09, 9.26], "B106": [9.42, -0.22, -0.02]}}, {"charge": "+1", "unpaired_electrons": 0, "carriers": "on or beside the defect", "lowest_of_the_charges_tried_at_fermi_levels": "above 3.99 eV", "formation_energy_in_r2scan_ev": -2.16, "correction_included_in_hse06_ev": 0.1, "bonds_of_the_added_B": "O at 1.37, O at 1.41 Å", "unpaired_electrons_tried_in_either_method": [0, 2], "starts": {"HSE06": 2, "r²SCAN": 31}, "largest_force_ev_per_angstrom": 0.018, "relaxed_positions_of_atoms_that_moved_over_0.15_angstrom": {"La11": [3.82, 10.83, 7.59], "La14": [10.95, 0.89, 3.36], "La15": [5.98, 11.66, 10.97], "La16": [8.23, 11.38, 2.79], "La19": [6.6, 2.54, 9.19], "La21": [10.77, 6.16, 0.49], "La27": [11.67, 10.27, 0.91], "La37": [11.23, 4.55, 8.78], "La40": [7.19, 12.05, 6.79], "La41": [11.04, 2.3, 12.01], "O52": [5.48, 9.28, 6.61], "O61": [6.22, 0.93, 2.19], "O66": [5.18, 10.08, 9.38], "O68": [4.76, 12.5, 6.19], "O80": [11.26, 2.3, 8.15], "O83": [8.42, 11.85, 12.33], "O84": [10.54, 4.51, 11.11], "O85": [0.4, 11.35, 2.21], "O86": [5.13, 1.62, 10.89], "O89": [8.36, 9.79, 10.18], "O91": [7.37, 9.09, 2.47], "O92": [9.82, 12.86, 1.45], "O93": [10.54, 8.44, -0.15], "O95": [2.46, 6.69, 7.43], "O99": [7.24, 12.56, 9.19], "O100": [9.53, 12.52, 7.58], "O104": [12.2, 7.1, 9.35], "B106": [8.55, 0.44, 0.08]}}]}